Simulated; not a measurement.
{"formula": "Ca2PtAu", "space_group": "Fm-3m", "property": "relaxed structure and formation energy", "method": {"name": "r²SCAN", "program": "our DFT code", "known_error": "On alloys and other crystals with few anions or none in our tests, it missed measured formation enthalpies by 0.05 eV per atom and volumes by 1.5% on average. Its competing phases and elements may have used any of our builds. Put on one zero, their energies agreed within 0.13 meV per atom in nine of ten, but about one magnetic run in fifty ended in another state."}, "notes": ["A learned potential took the relaxation's first steps, and DFT finished it. No distortion of lower symmetry was looked for, except any that an order of spins or orbitals brings, so the crystal may be unstable against one.", "The values with spin–orbit coupling rest on a further run, with no atom moved. All the others leave it out. In our tests on six compounds, our DFT code and VASP differed by 0.01 eV per atom on average in the coupling's effect on the formation energy.", "The hull is built from a list of measured and predicted phases of these elements, in the same method. Most of those were relaxed by a learned potential and then loosely by DFT, which in a few left the potential's cell as it was.", "In our tests the cohesive energies of 22 transition metals missed by 0.4 eV per atom on average, and a compound carries its elements' errors in proportion.", "The states at the Fermi level are averaged over about 0.1 eV.", "The formation energy is relative to fcc Ca, fcc Pt and fcc Au.", "The relaxed crystal is itself among the listed phases, one from the Materials Project."], "structure": {"cell": {"a": 7.073}, "sites": [["Ca", "8c", 0.25, 0.25, 0.25], ["Pt", "4a", 0, 0, 0], ["Au", "4b", 0.5, 0.5, 0.5]], "relaxed_in": "r²SCAN", "before_relaxation": {"source": "a calculated one from the Alexandria database", "space_group": "Fm-3m", "cell": {"a": 7.135}, "sites": [["Ca", "8c", 0.25, 0.25, 0.25], ["Pt", "4a", 0, 0, 0], ["Au", "4b", 0.5, 0.5, 0.5]]}}, "values": {"formation_energy_eV_per_atom": -0.888, "energy_above_hull_meV_per_atom": 45, "cohesive_energy_eV_per_atom": 4.21, "band_gap_eV": 0.0, "states_at_fermi_level_per_eV_per_atom": 0.51, "unenhanced_sommerfeld_coefficient_mJ_per_K2_per_mol_of_atoms": 1.21, "density_g_per_cm3": 8.86, "volume_Å3_per_atom": 22.12, "magnetic_order": "none", "formation_energy_with_spin_orbit_eV_per_atom": -0.852, "band_gap_with_spin_orbit_eV": 0.0, "states_at_fermi_level_with_spin_orbit_per_eV_per_atom": 0.55, "dimensions_of_bonding": 3, "is_polar": false, "nearest_neighbours_Å": {"Ca–Au": 3.06, "Ca–Pt": 3.06}, "neighbours": {"Ca": "4 Pt at 3.06 Å, 4 Au at 3.06 Å and 6 Ca at 3.54 Å", "Pt": "8 Ca at 3.06 Å and 6 Au at 3.54 Å", "Au": "8 Ca at 3.06 Å and 6 Pt at 3.54 Å"}, "lowest_mixture_of_other_formulas": [{"formula": "Ca4PtAu3", "space_group": "Pmm2", "share_of_atoms": 0.667, "formation_energy_eV_per_atom": -0.888, "structure_is_from": "Alexandria"}, {"formula": "CaPt", "space_group": "P6_3/mmc", "share_of_atoms": 0.333, "formation_energy_eV_per_atom": -0.971, "structure_is_by_analogy": true}], "energy_above_that_mixture_meV_per_atom": 27}, "notes_on_the_results": {"notes": ["The crystal lies 45 meV per atom above another structure of this formula, one from Alexandria in space group P2_1/m. That structure has a formation energy of −0.933 eV per atom and 23.9 Å³ per atom, and is listed with 8 atoms in its primitive cell. On its own mesh of k-points, that structure's gap is zero in r²SCAN.", "No lower state came from starting with parallel spins."]}, "run_times": {"relaxation_and_ground_state": ["The learned potential PET-MAD, first guess at the structure, which DFT may not use (4 atoms): 14 s on 4 vCPUs (AMD EPYC).", "Our DFT code, r²SCAN single point, 4 runs (4 atoms): from 5 s (7×7×7 k-mesh, light settings) to 8 s (7×7×7 k-mesh, spin-polarised, light settings) on 4 vCPUs (Intel Xeon), summing to 26 s.", "Our DFT code, r²SCAN relaxation, 2 runs (4 atoms): 8 s (432 k-points, 5 steps) and 14 s (13×13×13 k-mesh, 4 steps) on 4 vCPUs (Intel Xeon).", "Our DFT code, r²SCAN single point with band energies (4 atoms, 8×8×8 k-mesh, bands at 96 k-points): 10 s on 4 vCPUs (Intel Xeon).", "Our DFT code, r²SCAN single point with density of states (4 atoms, 12×12×12 k-mesh): 13 s on 4 vCPUs (Intel Xeon).", "Our DFT code, r²SCAN+SOC single point with density of states (4 atoms, 12×12×12 k-mesh): 22 s on 16 vCPUs (Intel Xeon).", "Together these used 12 vCPU-minutes."]}}